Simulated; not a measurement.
{"formula": "Sc6Ir2Ga", "space_group": "Immm", "property": "Mössbauer parameters", "of": {"nucleus": "193Ir"}, "method": {"name": "r²SCAN", "program": "dft", "known_error": "These runs use's own PAW data, which differ from the ground state's."}, "notes": ["Spin–orbit coupling is left out, which can move the gradients at and beside Ir. In our tests it moved some heavy elements' by next to nothing, and Bi's in Bi₂Se₃ by over half."], "values": {"sites": {"Ir1": {"isomer_shift_mm_per_s": 2.42, "quadrupole_splitting_mm_per_s": 6.84, "Vzz_1e21_V_per_m2": 43.3, "asymmetry": 0.39, "Vzz_axis": "along c"}, "Ir2": {"isomer_shift_mm_per_s": 2.69, "quadrupole_splitting_mm_per_s": 2.85, "Vzz_1e21_V_per_m2": 17.3, "asymmetry": 0.66, "Vzz_axis": "along b"}}, "mean_isomer_shift_mm_per_s": 2.55}, "structure": {"cell": {"a": 8.778, "b": 8.771, "c": 9.65}, "sites": [["Sc", "8l", 0, 0.2006, 0.1669], ["Sc", "8m", 0.2992, 0, 0.2401], ["Sc", "8n", 0.3191, 0.2822, 0], ["Ir", "4e", 0.1676, 0, 0], ["Ir", "4i", 0, 0, 0.3626], ["Ga", "2b", 0, 0.5, 0.5], ["Ga", "2d", 0.5, 0, 0.5]], "relaxed_in": "r²SCAN", "starting_structure": "a calculated one from the Alexandria database"}, "ground_state": {"method": "r²SCAN", "program": "dft", "energy_above_hull_meV_per_atom": 57, "magnetic_order": "none"}, "notes_on_the_results": {"notes": ["The parameters are for atoms at rest. Velocities are for the γ ray of 73 keV. The splitting has the sign of eQVzz, for the ground level's tabulated quadrupole moment Q of +751 mb (Stone, IAEA, INDC(NDS)-0833, 2021). A site's number counts its element's sites in the structure's order.", "By Löwdin's projections in the DFT code, Ir1's d orbitals hold 8.14 electrons, and dxy + dx²−y² − (dxz + dyz)/2 − dz² is −0.06, with z along the axis of Vzz; Ir2's d orbitals hold 8.21 electrons, and dxy + dx²−y² − (dxz + dyz)/2 − dz² is −0.03, with z along the axis of Vzz. These counts move charge from anions to cations, so they compare only between sites with like neighbours, and to about 0.03 electron. A positive imbalance makes Vzz more positive, but uneven p orbitals, which aren't counted, often outweigh it.", "The isomer shift is against Ir metal, from the density at the nucleus by a straight line that is fitted to the measured shifts of 7 sites. So few sites make the known error itself unsure, and five of them are complex ions, which we calculated in salts of our own choice."]}, "run_times": {"this_property": ["r²SCAN single point with electric field gradients (18 atoms, 500 k-points): 3.7 min on 4 vCPUs (Intel Xeon).", "r²SCAN single point with electric field gradients on a coarser k-mesh as a check (18 atoms, 256 k-points): 73 s on 4 vCPUs (Intel Xeon).", "r²SCAN single point (18 atoms, 256 k-points): 15 s on 16 vCPUs (AMD EPYC).", "Together these used 24 vCPU-minutes."]}}